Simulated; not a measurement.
{"formula": "Ba3Pu4O12", "space_group": "C2/m", "property": "relaxed structure and formation energy", "method": {"name": "r²SCAN+U (U = 1 eV on Pu)", "program": "dft", "known_error": "On 18 oxides and halides of Np and Pu in our tests, each left out of the fit of its elements' energies, it missed measured formation enthalpies by 0.04 eV per atom on average, but, partly against estimated enthalpies, it put some halides 0.05 to 0.27 too low."}, "notes": ["A learned potential took the relaxation's first steps, and DFT finished it. No distortion of lower symmetry was looked for, except any that an order of spins or orbitals brings, so the crystal may be unstable against one.", "The values with spin–orbit coupling rest on a further run, with no atom moved and the spins started along c. All the others leave it out.", "The hull is built from a list of measured and predicted phases of these elements, in the same method. Most of those were relaxed by a learned potential and then loosely by DFT, which in a few left the potential's cell as it was.", "The energies of the metals with a U, and of O₂, F₂ and Cl₂, each have a shift that is fitted to measured formation enthalpies.", "The density takes Pu's mass number as 244.", "A label such as Ba1 counts that element's sites, in the structure's order.", "The formation energy is relative to bcc Ba, Pu's fitted energy and O₂'s fitted energy.", "Our list of phases has no other structure of this formula, so none was compared.", "The moments on plutonium are the spins alone, without the orbital moment, which opposes the spin and is usually as large or larger. The real moments on plutonium, and their order, may be quite different, or they may vanish.", "Plutonium has no stable isotope, so this crystal is radioactive.", "The formation energy isn't corrected for spin–orbit coupling.", "In our tests on NpO₂ and PuO₂, the gap in r²SCAN+U was 0.9 to 1.4 eV too narrow (against the measured gaps in McCleskey et al., J. Appl. Phys. 113, 013515, 2013).", "With spin–orbit coupling a gap in r²SCAN+U is usually too narrow, so it needn't be nearer the real one than the gap without.", "r²SCAN+U can choose the wrong magnetic order, or give one to a crystal that really has none.", "With a U, an order of the f orbitals can distort a crystal far more than it really does."], "caution": "Some of these results are doubtful; see the notes after them.", "structure": {"cell": {"a": 12.19, "b": 8.672, "c": 8.675, "beta": 134.6}, "sites": [["Ba", "2a", 0, 0, 0], ["Ba", "2b", 0, 0.5, 0], ["Ba", "2c", 0, 0, 0.5], ["Pu", "4e", 0.25, 0.25, 0], ["Pu", "4f", 0.25, 0.25, 0.5], ["O", "4i", 0.214, 0, 0.4563], ["O", "4i", 0.2237, 0, 0.9833], ["O", "8j", 0.0069, 0.2583, 0.7859], ["O", "8j", 0.2423, 0.221, 0.7486]], "relaxed_in": "r²SCAN+U (U = 1 eV on Pu)", "before_relaxation": {"source": "a calculated one from the Alexandria database", "space_group": "Im-3", "cell": {"a": 8.685}, "sites": [["Ba", "6b", 0, 0.5, 0.5], ["Pu", "8c", 0.25, 0.25, 0.25], ["O", "24g", 0, 0.2466, 0.2721]]}}, "values": {"formation_energy_eV_per_atom": -3.25, "energy_above_hull_meV_per_atom": 59, "band_gap_eV": 1.45, "gap_is_direct": false, "least_direct_gap_eV": 1.48, "density_g_per_cm3": 8.04, "volume_Å3_per_atom": 17.18, "magnetic_order": "antiferromagnetic", "kind_of_order_is_decided_in_this_method": true, "net_moment_μB_per_formula_unit": 0.0, "band_gap_with_spin_orbit_eV": 1.13, "dimensions_of_bonding": 3, "is_polar": false, "nearest_neighbours_Å": {"Pu–O": 2.12, "Ba–O": 2.82}, "neighbours": {"Ba1, Ba2 and Ba3": "12 O at 2.82 to 3.36 Å [BaO₁₂ cuboctahedron]", "Pu1": "6 O (2 at 2.12, 2 at 2.13 and 2 at 2.18 Å) [PuO₆ octahedron, angles 85 to 95°]", "Pu2": "6 O (2 at 2.19, 2 at 2.24 and 2 at 2.25 Å) [PuO₆ octahedron, angles 83 to 97°]", "O1": "2 Pu at 2.19 Å (163° apart) and 3 Ba (1 at 2.82, 1 at 2.89 and 1 at 3.36 Å)", "O2, O3 and O4": "2 Pu at 2.12 to 2.25 Å (166 to 167° apart) and 3 Ba at 2.83 to 3.30 Å"}, "shortest_distances_of_other_pairs_Å": {"Ba–Pu": 3.74}, "lowest_mixture_of_other_formulas": [{"formula": "Ba2PuO5", "space_group": "C2/c", "share_of_atoms": 0.421, "formation_energy_eV_per_atom": -3.037, "structure_is_from": "Alexandria"}, {"formula": "PuO2", "space_group": "Fm-3m", "share_of_atoms": 0.316, "formation_energy_eV_per_atom": -3.613, "structure_is_from": "the Materials Project"}, {"formula": "BaPuO3", "space_group": "Pnma", "share_of_atoms": 0.263, "formation_energy_eV_per_atom": -3.381, "structure_is_from": "the Materials Project"}], "energy_above_that_mixture_meV_per_atom": 59}, "notes_on_the_results": {"notes": ["The crystal's relaxation began in space group Im-3 with 19 atoms in the primitive cell, and didn't keep that symmetry.", "Through its 12 O, each Ba shares faces with 4 Ba and 8 Pu, and corners with 8 Ba. Through its 6 O, each Pu shares faces with 6 Ba, and corners with 6 Pu (Pu–O–Pu 163 to 167°).", "Occupations of the f shells' natural orbitals, out of 1 for each spin, with U = 1 eV on Pu: Pu2, majority 0.99 × 2, 0.98, 0.97, 0.19, 0.15, 0.09 and minority 0.14, 0.11, 0.10, 0.05 × 2, 0.04, 0.00; Pu1, majority 0.99, 0.98 × 2, 0.36, 0.32, 0.27, 0.01 and minority 0.22, 0.20, 0.17, 0.08, 0.07 × 2, 0.00. These 5f orbitals are found without spin–orbit coupling, which would mix them, so the real states are combinations of them.", "The electrons with a U may settle in several states, and this is the lowest that a search found in this cell. The orbitals with a U have less symmetry than the starting structure, and the atoms were free to follow.", "The band gap is indirect, from the zone-boundary point k = (0.5, 0.5, 0) to the zone-boundary point k = (1, 0, 0). The least direct gap lies at the zone-boundary point k = (0.5, 0.5, 0). Here k is in the reciprocal axes of the conventional cell."]}, "run_times": {"relaxation_and_ground_state": ["The learned potential PET-OMat, first guess at the structure, which DFT may not use (19 atoms): 7 s on 4 vCPUs (Intel Xeon).", "r²SCAN+U single point, 3 runs (19 atoms, 3×3×3 k-mesh, spin-polarised): 55 s to 8.4 min each on 4 vCPUs (Intel Xeon), summing to 12 min.", "r²SCAN+U single point, 23 runs (spin-polarised): from 23 s (19 atoms, 24 k-points, light settings) to 25 min (38 atoms, 32 k-points, light settings) on 16 vCPUs (Intel Xeon), summing to 95 min.", "r²SCAN+U search for the lowest filling of the orbitals, 3 runs (19 atoms, 2×2×2 k-mesh, spin-polarised, light settings): 1.9 to 9.3 min each on 4 vCPUs (Intel Xeon), summing to 20 min.", "r²SCAN+U relaxation, 6 runs (19 atoms, spin-polarised): from 4.4 min (3×3×3 k-mesh, 13 steps) to 17 min (4×4×4 k-mesh, 10 steps) on 16 vCPUs, summing to 52 min.", "r²SCAN+U single point with band energies, 3 runs (19 atoms, spin-polarised): from 41 s (24 k-points, bands at 19 k-points) to 97 s (108 k-points, bands at 130 k-points) on 16 vCPUs, summing to 3.5 min.", "r²SCAN+U+SOC single point with band energies, 2 runs (19 atoms, 24 k-points): 2.5 min (bands at 19 k-points) and 20 min (with a search for the band edges over many further k-points) on 16 vCPUs.", "Together these used 48 vCPU-hours."]}}